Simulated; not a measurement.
{"material": "amorphous SiO₂/largely crystalline HfO₂ with an oxide layer of 50% Sm and 50% Ti", "family": "dipole layers between amorphous silica and largely crystalline hafnia", "design": {"dopant": "Ti", "codopant": "Sm", "share": 50}, "added_cations_1e14_per_cm2": {"Sm": 3.63, "Ti": 3.63}, "method": "Learned potentials made this structure. NEP89 quenched the two films, and PET-MAD relaxed them, and then, with every mass set to 25 u, melted the middle of the stack at 5000 K, held it at 3200 K for 4.5 ps, cooled it to 1400 K in 9 ps and then to 100 K, and relaxed it. r²SCAN in our DFT code at 500 eV (PAW, Γ point, dipole correction) then relaxed it for up to 12 steps, towards 0.12 eV/Å. Atoms tagged 0 stayed where the potentials put them, and those tagged 2 moved as one body. The undoped stacks' and crystalline oxides' values were calculated beforehand in our DFT code, with the same PAW files. A threshold shift is the vacuum step of a blank, which is the same stack with a layer of HfO₂, less this stack's. The learned potential is poor for open 4f shells, so it melted Y in place of Sm, and only the DFT relaxation tells the two apart. There Sm is trivalent, with its 4f electrons held in the core, so their levels are left out of the gap.", "check_against_measurements": "This method missed its check: for six elements, differences between mean shifts were 0.32 V off, where 0.25 was allowed and predicting no change gives 0.44. That supports a large change's direction, and not its size. The other quantities are unchecked. No measured shift was compared for Sm. Measured with Ti alone, in other stacks: about +0.25 V for 1 nm of its oxide (Maeng et al., Applied Physics Letters 96, 082905, 2010).", "limits": "There is no silicon channel, gate metal or fixed charge, and the layer was put at the interface by hand. The potentials have no explicit long-range electrostatics. PET-MAD's energies favour large dipoles more than r²SCAN's do, so it probably exaggerates differences between layers. The slab's free faces can set its gap. The melt's height is fixed by an assumed volume for each oxide, which the added thickness mostly repeats.", "note": "This is one small glass. Its step scatters from glass to glass by 0.6 to 1.2 V, depending on the layer, so only the mean of many is a prediction. A state's shares are as our DFT code divides it among the atoms, and another division would give other shares.", "caution": "Some of these results are doubtful; see the notes after them.", "zero_of_the_shifts": "The blank only adds HfO₂ to HfO₂, which should shift nothing, yet its vacuum step lies 0.26 ± 0.05 V from that of the stack with no layer, for an unknown cause. So the zero of these shifts is unsure by about that much, and those from the blank were mostly more negative than the measured ones. This layer's mean shift is negative from the blank and positive from the stack with no layer, so the calculation doesn't show which way it moves a threshold.", "threshold_shift_of_all_cells_V": {"mean": -0.202, "standard_error": 0.065, "cells": 126, "mean_from_the_stack_with_no_layer": 0.062}, "r2SCAN": {"vacuum_step_hafnia_less_silica_eV": -1.761, "slab_gap_eV": 3.482, "highest_filled_state_shares": {"Si": 0.0, "O": 0.95, "Hf": 0.05, "Ti": 0.0, "Sm": 0.0}, "lowest_empty_state_shares": {"Si": 0.0, "O": 0.21, "Hf": 0.03, "Ti": 0.75, "Sm": 0.01}, "threshold_shift_V": -0.544, "largest_force_left_eV_per_angstrom": 0.093, "dopants": {"Sm": {"effective_coordination_number": 5.65, "oxygen_bond_angstrom": 2.349, "share_of_its_oxygens_on_Si": 0.43, "share_of_its_oxygens_on_Hf": 0.52}, "Ti": {"effective_coordination_number": 4.55, "oxygen_bond_angstrom": 1.879, "share_of_its_oxygens_on_Si": 0.47, "share_of_its_oxygens_on_Hf": 0.35}}, "Si_O_Si_bridges": 41, "oxygens_on_one_Si": 14, "O_O_bonds": 0}, "structure_from_the_learned_potentials": {"cell_angstrom": [10.5, 10.5, 29.0], "elements": "Si O Si Si Si O O Si O O Si O O O O O Si O Si O O O O Si O Si Si O O O O Si O O O Si Si Si O O O Si Si Si Si O Si O O O O O O Si O O Si O O O O O O O O O Si O O Si O O Hf Hf O O O O Hf O Hf O O O O O O O Hf O O O O Hf Hf O O O Hf Hf O O Hf Hf O O O Hf O O O O O O O Hf Hf O Hf O O O O O O O O Hf O Hf O Hf Hf O O Hf O Hf O Hf O Hf Hf O O O O O O O O O Ti Sm Sm O Ti O Sm Ti Ti O O Sm O O", "tags": "0001010000011000011101010110001101000011101101101010110000110100111010112122212111221112112122221221222122112211222122111122111212112112212211111111111111111111111111", "positions_angstrom": [[4.517, 4.554, 6.133], [3.075, 4.313, 6.827], [4.161, 9.939, 6.15], [7.425, 8.827, 12.54], [8.043, 7.101, 6.216], [4.26, 0.777, 10.162], [4.951, 3.144, 5.477], [3.866, 0.668, 8.631], [1.1, 3.578, 8.493], [8.564, 9.489, 8.582], [5.426, 1.963, 6.494], [10.037, 0.468, 10.358], [0.543, 2.757, 11.847], [9.339, 2.092, 8.222], [1.422, 2.11, 6.386], [8.844, 5.83, 5.62], [1.598, 0.598, 6.967], [4.574, 0.26, 15.097], [3.472, 0.282, 11.484], [7.925, 9.655, 11.23], [9.036, 8.365, 6.278], [6.984, 7.374, 11.94], [6.899, 2.22, 7.059], [8.505, 4.443, 14.47], [2.257, 0.732, 8.445], [5.947, 6.309, 11.237], [9.186, 9.56, 10.192], [7.51, 6.721, 7.714], [4.508, 1.939, 7.848], [8.569, 0.456, 6.325], [2.023, 7.338, 11.636], [0.434, 7.333, 11.937], [5.689, 4.797, 7.24], [1.445, 10.114, 14.9], [2.621, 10.382, 5.931], [6.006, 6.187, 8.012], [9.541, 4.578, 6.335], [8.461, 1.982, 6.84], [6.327, 4.825, 11.74], [5.893, 6.23, 9.622], [10.083, 8.268, 10.824], [9.264, 9.726, 7.115], [5.932, 3.94, 13.038], [2.054, 4.501, 16.293], [1.624, 3.633, 6.94], [1.903, 0.566, 11.375], [0.423, 1.138, 11.58], [5.227, 0.574, 5.679], [4.488, 6.692, 11.779], [0.638, 4.596, 6.076], [0.05, 5.713, 11.869], [5.017, 7.252, 7.292], [10.241, 0.461, 12.888], [3.443, 7.814, 12.243], [9.304, 4.631, 7.969], [4.519, 5.859, 5.142], [5.155, 7.275, 5.665], [0.322, 10.137, 7.159], [6.141, 9.626, 13.239], [4.067, 1.058, 12.741], [6.736, 7.377, 5.281], [9.06, 5.846, 14.937], [4.384, 8.617, 5.244], [4.37, 9.854, 7.79], [0.421, 8.032, 13.441], [9.493, 3.842, 10.322], [10.085, 4.127, 11.801], [8.979, 3.137, 5.818], [2.461, 5.794, 15.445], [10.008, 3.449, 8.854], [6.308, 2.392, 12.746], [9.055, 3.939, 13.026], [3.602, 2.817, 22.337], [1.85, 6.35, 19.723], [8.845, 1.406, 21.852], [3.604, 1.444, 23.812], [1.855, 3.934, 22.035], [8.969, 10.005, 18.267], [0.103, 2.82, 22.333], [3.515, 10.405, 19.984], [5.486, 1.24, 19.796], [0.254, 5.142, 19.976], [5.351, 1.406, 21.851], [3.6, 6.704, 23.783], [1.944, 2.37, 18.293], [9.638, 0.568, 15.516], [5.159, 10.316, 18.199], [1.857, 9.191, 22.023], [5.237, 6.204, 19.655], [4.95, 5.207, 17.88], [7.103, 4.265, 23.856], [0.054, 7.69, 20.008], [3.599, 4.262, 23.858], [0.106, 8.074, 22.304], [5.351, 5.412, 23.421], [8.851, 3.932, 22.041], [7.072, 10.295, 20.043], [3.608, 9.5, 23.842], [8.856, 0.15, 23.429], [0.144, 8.955, 18.391], [5.35, 3.932, 22.046], [0.105, 4.265, 23.85], [7.105, 8.071, 22.308], [3.634, 3.695, 18.514], [0.102, 6.704, 23.775], [5.348, 6.659, 21.829], [3.714, 2.48, 20.222], [8.913, 6.155, 19.564], [5.36, 9.189, 22.026], [1.855, 6.664, 21.825], [0.156, 10.451, 19.953], [7.073, 5.734, 20.058], [7.1, 1.446, 23.813], [0.107, 9.502, 23.842], [0.105, 1.446, 23.803], [8.833, 1.125, 19.636], [3.607, 8.072, 22.305], [7.1, 6.705, 23.784], [5.591, 1.012, 16.641], [3.515, 7.681, 20.174], [3.415, 3.598, 16.354], [7.32, 1.175, 17.737], [8.847, 6.661, 21.826], [7.109, 9.501, 23.847], [9.737, 1.964, 17.786], [3.48, 5.119, 20.001], [10.341, 8.425, 16.323], [1.854, 5.412, 23.414], [6.839, 1.526, 15.168], [7.1, 2.818, 22.339], [10.482, 2.519, 20.16], [7.071, 9.268, 18.294], [8.852, 5.412, 23.416], [1.926, 7.668, 18.13], [7.138, 2.39, 20.2], [5.358, 0.15, 23.43], [1.858, 1.408, 21.85], [0.128, 3.725, 18.444], [8.855, 9.189, 22.024], [1.858, 0.15, 23.428], [5.548, 7.928, 18.728], [1.856, 1.022, 19.805], [3.619, 8.936, 18.565], [8.329, 7.576, 18.194], [6.859, 4.502, 14.328], [9.062, 4.835, 18.109], [3.877, 8.501, 16.466], [0.797, 3.533, 16.135], [8.732, 3.32, 15.608], [6.612, 9.402, 16.278], [1.786, 10.223, 17.939], [3.782, 9.207, 11.521], [5.099, 8.71, 15.131], [4.838, 5.267, 15.512], [1.134, 1.277, 16.379], [5.051, 2.358, 18.043], [10.298, 9.776, 14.204], [6.017, 7.156, 15.169], [1.893, 7.939, 15.498], [5.648, 0.911, 13.604], [8.454, 1.705, 16.272], [8.466, 8.793, 13.805], [1.859, 4.955, 17.925], [8.319, 7.589, 15.767], [4.502, 4.219, 13.68], [3.592, 8.042, 13.872]]}, "structure_after_r2SCAN": {"cell_angstrom": [10.5, 10.5, 29.0], "elements": "Si O Si Si Si O O Si O O Si O O O O O Si O Si O O O O Si O Si Si O O O O Si O O O Si Si Si O O O Si Si Si Si O Si O O O O O O Si O O Si O O O O O O O O O Si O O Si O O Hf Hf O O O O Hf O Hf O O O O O O O Hf O O O O Hf Hf O O O Hf Hf O O Hf Hf O O O Hf O O O O O O O Hf Hf O Hf O O O O O O O O Hf O Hf O Hf Hf O O Hf O Hf O Hf O Hf Hf O O O O O O O O O Ti Sm Sm O Ti O Sm Ti Ti O O Sm O O", "tags": "0001010000011000011101010110001101000011101101101010110000110100111010112122212111221112112122221221222122112211222122111122111212112112212211111111111111111111111111", "positions_angstrom": [[4.517, 4.554, 6.133], [3.075, 4.313, 6.827], [4.161, 9.939, 6.15], [7.277, 8.571, 12.407], [8.043, 7.101, 6.216], [4.221, 0.67, 10.179], [4.951, 3.144, 5.477], [3.866, 0.668, 8.631], [1.1, 3.578, 8.493], [8.564, 9.489, 8.582], [5.426, 1.963, 6.494], [9.981, 0.286, 10.331], [0.572, 2.543, 11.737], [9.339, 2.092, 8.222], [1.422, 2.11, 6.386], [8.844, 5.83, 5.62], [1.598, 0.598, 6.967], [4.325, -0.268, 15.002], [3.407, 0.056, 11.437], [7.847, 9.411, 11.144], [9.036, 8.365, 6.278], [6.878, 7.082, 11.898], [6.899, 2.22, 7.059], [8.446, 4.026, 14.435], [2.257, 0.732, 8.445], [5.829, 6.034, 11.206], [9.135, 9.395, 10.146], [7.51, 6.721, 7.714], [4.508, 1.939, 7.848], [8.569, 0.456, 6.325], [1.908, 7.165, 11.442], [0.332, 7.088, 11.774], [5.689, 4.797, 7.24], [1.194, 9.622, 14.776], [2.621, 10.382, 5.931], [6.006, 6.187, 8.012], [9.541, 4.578, 6.335], [8.461, 1.982, 6.84], [6.16, 4.517, 11.648], [5.85, 6.112, 9.601], [9.994, 8.044, 10.687], [9.264, 9.726, 7.115], [5.892, 3.563, 12.938], [1.71, 3.943, 16.234], [1.624, 3.633, 6.94], [1.83, 0.27, 11.326], [0.389, 0.924, 11.527], [5.227, 0.574, 5.679], [4.359, 6.421, 11.718], [0.638, 4.596, 6.076], [0.032, 5.461, 11.8], [5.017, 7.252, 7.292], [10.162, 0.294, 12.836], [3.317, 7.579, 12.1], [9.304, 4.631, 7.969], [4.519, 5.859, 5.142], [5.155, 7.275, 5.665], [0.322, 10.137, 7.159], [5.999, 9.373, 13.056], [3.916, 0.821, 12.744], [6.736, 7.377, 5.281], [9.062, 5.369, 15.006], [4.384, 8.617, 5.244], [4.37, 9.854, 7.79], [0.212, 7.696, 13.289], [9.422, 3.689, 10.317], [10.082, 3.882, 11.771], [8.979, 3.137, 5.818], [2.205, 5.197, 15.369], [10.008, 3.449, 8.854], [6.323, 2.018, 12.645], [9.1, 3.609, 13.009], [3.155, 2.111, 22.273], [1.435, 5.735, 19.636], [8.398, 0.7, 21.787], [3.157, 0.739, 23.747], [1.408, 3.229, 21.97], [8.535, 9.386, 18.172], [-0.344, 2.115, 22.268], [3.108, 9.761, 19.935], [5.04, 0.571, 19.743], [-0.15, 4.517, 19.896], [4.904, 0.701, 21.787], [3.153, 5.999, 23.718], [1.535, 1.818, 18.289], [9.332, 0.088, 15.373], [4.787, 9.696, 18.132], [1.41, 8.486, 21.959], [4.792, 5.584, 19.605], [4.585, 4.543, 17.857], [6.656, 3.56, 23.791], [-0.373, 7.053, 19.92], [3.152, 3.557, 23.793], [-0.342, 7.369, 22.239], [4.904, 4.707, 23.356], [8.404, 3.226, 21.976], [6.657, 9.648, 19.944], [3.161, 8.795, 23.777], [8.408, -0.555, 23.364], [-0.245, 8.389, 18.333], [4.903, 3.227, 21.981], [-0.342, 3.559, 23.786], [6.658, 7.366, 22.243], [3.242, 3.057, 18.469], [-0.345, 5.999, 23.711], [4.901, 5.954, 21.765], [3.28, 1.824, 20.168], [8.496, 5.534, 19.479], [4.913, 8.484, 21.962], [1.408, 5.959, 21.76], [-0.262, 9.829, 19.864], [6.649, 5.236, 20.008], [6.653, 0.741, 23.748], [-0.34, 8.797, 23.777], [-0.343, 0.74, 23.738], [8.39, 0.513, 19.526], [3.16, 7.367, 22.24], [6.653, 5.999, 23.719], [5.308, 0.427, 16.592], [3.101, 7.039, 20.101], [2.99, 2.931, 16.299], [7.015, 0.722, 17.665], [8.4, 5.956, 21.761], [6.662, 8.796, 23.782], [9.432, 1.344, 17.686], [3.047, 4.476, 19.95], [10.024, 7.978, 16.29], [1.407, 4.707, 23.349], [6.501, 1.132, 15.137], [6.653, 2.113, 22.274], [10.034, 1.883, 20.085], [6.662, 8.588, 18.236], [8.405, 4.707, 23.352], [1.53, 7.09, 18.059], [6.687, 1.73, 20.148], [4.91, -0.555, 23.366], [1.411, 0.703, 21.785], [-0.271, 3.129, 18.38], [8.408, 8.484, 21.96], [1.411, -0.555, 23.363], [5.109, 7.277, 18.622], [1.44, 0.4, 19.734], [3.22, 8.332, 18.497], [7.942, 6.933, 18.075], [6.828, 4.211, 14.167], [8.583, 4.132, 18.108], [3.522, 7.933, 16.38], [0.397, 3.056, 16.074], [8.47, 2.808, 15.494], [6.272, 8.93, 16.228], [1.436, 9.656, 17.899], [3.743, 8.981, 11.433], [4.7, 8.274, 15.056], [4.582, 4.785, 15.484], [0.937, 0.797, 16.252], [4.622, 1.693, 18.004], [10.07, 9.464, 14.008], [5.688, 6.731, 15.009], [1.491, 7.368, 15.37], [5.527, 0.606, 13.525], [8.178, 1.216, 16.208], [8.299, 8.494, 13.674], [1.496, 4.394, 17.853], [8.017, 7.16, 15.601], [4.454, 3.655, 13.627], [3.328, 7.716, 13.736]]}, "notes_on_the_results": {"known_limit": "Where our DFT code holds a lanthanide's 4f shell in the core, it uses pslibrary's PAW files with an added f projector. That projector was set by agreement with VASP, so a repeat in VASP isn't wholly independent. "}, "run_times": ["melt and quench of 2 cells with the learned potential PET-MAD, 64 runs (166 atoms): 2,433 to 7,972 s each on 4 vCPUs (AMD EPYC, Intel Xeon).", "r²SCAN relaxation in our DFT code, 128 runs (166 atoms): 126 to 1,040 s each on 16 vCPUs (AMD EPYC, Intel Xeon).", "HSE06 single point in our DFT code, 4 runs (166 atoms): 474 to 921 s each on 16 vCPUs (AMD EPYC)."]}